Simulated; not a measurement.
{"formula": "Li2Cd3Br8", "space_group": "C2/m", "property": "Bader charges", "method": {"name": "r²SCAN+rVV10, with Bader's analysis of the density", "program": "our DFT code", "known_error": "In our tests on over 100 crystals, our DFT code's and VASP's mean charges of an element differed by 0.01 e in the median, and by about 0.3 e at most, in perchlorates, where our DFT code's match a calculation with all the electrons."}, "notes": ["A Bader charge is not an oxidation state: in a salt it's usually smaller, and in an alloy it also counts how the atoms share the space.", "Our own script averages the atoms' charges, and gives any maximum of the density on a bond between two like atoms of a non-metal or metalloid to those atoms.", "The remaining notes are on the crystal's structure and ground state.", "The gap of a halide in r²SCAN+rVV10 is typically 25 to 35% too narrow, by our tests."], "structure": {"cell": {"a": 13.518, "b": 8.092, "c": 6.939, "beta": 110.42}, "sites": [["Li", "4i", 0.3335, 0, 0.8801], ["Cd", "2a", 0, 0, 0], ["Cd", "4h", 0, 0.2617, 0.5], ["Br", "4i", 0.1243, 0, 0.7475], ["Br", "4i", 0.3704, 0, 0.2602], ["Br", "8j", 0.1224, 0.2364, 0.2599]], "relaxed_in": "r²SCAN+rVV10", "starting_structure": "a calculated one from the Alexandria database"}, "values": {"mean_charges_e": {"Li": 0.9, "Cd": 1.09, "Br": -0.64}, "mean_basin_volumes_Å3": {"Li": 4.0, "Cd": 16.9, "Br": 37.0}}, "ground_state": {"method": "r²SCAN+rVV10", "program": "our DFT code", "energy_above_hull_meV_per_atom": 28, "magnetic_order": "none"}, "run_times": {"this_property": ["Our DFT code, r²SCAN+rVV10 single point with Bader charges (13 atoms, 126 k-points): 16 s on 16 vCPUs (Intel Xeon)."]}}